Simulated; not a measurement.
{"material": "amorphous Si₅₀Al₄₀Ti₁₀ oxide", "nominal_atomic_percent": {"Al": 14.29, "O": 64.29, "Si": 17.86, "Ti": 3.57}, "how_its_cells_were_made": "The learned potential PET-MAD-S 1.6 cooled 6 melts of about 98 atoms (starting temperature 3800 to 4500 K) at 84 to 99 K/ps, with its pressure corrected to DFT's, to 45% of their starting temperature, and then to 300 K in a few ps. VASP, in r²SCAN+rVV10 without spin, then relaxed each glass's atoms and volume at 0 K. Springs kept the hot anions from pairing. So fast a quench leaves more disorder than a real glass has, and the composition may really crystallise or unmix.", "cell": "Number 5 of 6. One cell's values scatter about the glass's.", "atoms_in_the_cell": {"Al": 14, "O": 63, "Si": 17, "Ti": 4}, "structure": {"method": "A learned potential's quench, last relaxed in r²SCAN+rVV10 by our DFT code.", "cubic_cell_side_angstrom": 10.754, "positions_angstrom": {"Al": [[9.73, 5.21, 9.88], [1.12, 0.66, 9.77], [8.78, 0.97, 3.25], [2.46, 6.62, 1.4], [0.61, 6.7, 3.52], [2.55, 0.43, 1.79], [4.99, 9.82, 0.71], [6.28, 4.43, 0.51], [6.65, 8.65, 9.02], [9.15, 10.74, 0.73], [7.4, 3.52, 8.66], [2.87, 6.35, 7.33], [9.05, 2.35, 0.01], [3.05, 4.2, 5.5]], "O": [[4.8, 3.9, 10.38], [10.07, 9.16, 0.61], [8.58, 3.76, 5.44], [3.76, 5.87, 8.74], [3.82, 1.16, 8.36], [6.48, 4.55, 7.58], [1.54, 9.97, 8.94], [10.04, 3.73, 3.16], [3.7, 4.05, 3.67], [0.97, 10.49, 1.92], [0.45, 4.92, 8.99], [9.43, 0.66, 7.05], [6.18, 8.54, 5.93], [6.52, 6.15, 0.34], [9.8, 0.28, 4.51], [0.59, 5.72, 2.04], [3.59, 6.06, 5.65], [5.31, 0.6, 10.65], [1.53, 3.31, 1.92], [1.95, 7.75, 7.47], [4.64, 0.03, 5.88], [7.86, 0.81, 10.46], [0.43, 9.62, 6.51], [10.08, 3.91, 0.43], [7.6, 3.57, 10.5], [8.55, 5.23, 8.57], [2.46, 6.72, 3.36], [7.9, 6.51, 6.16], [4.17, 7.03, 1.32], [0.06, 8.27, 3.09], [6.68, 2.03, 6.29], [6.62, 7.15, 8.26], [3.74, 9.98, 1.76], [10.67, 3.14, 6.71], [5.11, 6.21, 3.62], [3.97, 2.87, 6.21], [6.43, 10.29, 8.47], [8.99, 2.61, 8.74], [7.51, 1.94, 3.83], [6.16, 2.12, 8.78], [1.61, 3.45, 4.6], [2.58, 5.26, 0.33], [8.1, 8.8, 9.98], [10.29, 0.91, 10.4], [7.71, 7.94, 3.87], [5.89, 4.07, 2.12], [2.07, 4.79, 6.87], [6.09, 10.01, 3.8], [6.25, 8.61, 1.65], [8.71, 9.09, 6.01], [0.77, 1.84, 8.45], [8.23, 10.17, 2.32], [9.21, 1.57, 1.67], [10.37, 8.28, 8.72], [2.78, 3.43, 9.22], [9.61, 6.68, 10.71], [5.32, 8.5, 10.25], [1.61, 8.03, 0.93], [2.54, 1.17, 0.06], [4.0, 8.51, 4.57], [10.73, 5.8, 4.87], [2.99, 1.55, 3.04], [6.1, 4.05, 4.72]], "Si": [[5.29, 4.59, 3.46], [3.49, 4.8, 9.88], [0.92, 8.91, 7.92], [7.66, 7.98, 5.52], [7.14, 9.14, 2.94], [10.05, 1.97, 7.69], [7.23, 2.93, 5.05], [5.19, 9.52, 5.08], [0.14, 4.17, 1.85], [9.82, 10.27, 5.92], [7.37, 5.91, 7.6], [9.55, 8.15, 10.11], [3.81, 6.95, 4.27], [6.56, 0.72, 9.52], [5.56, 7.35, 0.71], [0.59, 8.95, 1.73], [2.41, 3.0, 3.24]], "Ti": [[10.31, 4.08, 4.94], [4.99, 1.57, 6.82], [1.26, 3.72, 8.08], [3.97, 1.97, 9.84]]}}, "density": {"method": "The volume that VASP's r²SCAN+rVV10 gave after the learned potential's quench.", "known_error": "It was 4% from the measured density (root mean square) in 45 oxide glasses and dense films.", "g_per_cm3": 2.74}, "thermal_conductivity": {"method": "Calculated by the harmonic theory of Allen and Feldman, in r²SCAN+rVV10 without spin, by our plane-wave PAW DFT code. That relaxed the cell's atoms again at its volume, to 0.003 eV/Å, and found its force constants by perturbation theory, at 500 eV and Γ. They were interpolated to 4×4×4 wavevectors, with the long-ranged forces of the Born charges. A mode's diffusivity sums its couplings to the others by the heat flux, and we gave that sum's delta function a Gaussian's standard deviation of 1.5 meV, which is four spacings of the lower half of the modes. The modes have Bose–Einstein statistics, and the structure is frozen at every temperature. Anharmonicity, the long free paths of sound waves, any electrons' heat and a film's interfaces are left out.", "known_error": "It usually reads low, and it failed its check on films. For about 55 bulk oxide glasses at room temperature, it gave a median 0.8 of the measured value, and 0.65 to 1.1 for eight in ten. About a quarter of those were measured as diffusivities, which we multiplied by our own heat capacities. For 19 oxide and nitride films the median was 0.8 too, but that range was 0.5 to 1.6, and it predicted the changes between one laboratory's films no better than assuming none. In–Zn and In–Ga–Zn oxides read 0.45 to 0.75, and no oxide of Hf or Zr could be checked. Other temperatures are nearly unchecked, and the cold values can be much lower still, as Si₃N₄'s was at 100 K.", "cautions": ["Some of these results are doubtful; see the notes after them."], "at_300_k_w_per_m_k": 1.02, "along_x_y_and_z_at_300_k_w_per_m_k": [0.892, 1.16, 0.995], "by_temperature_w_per_m_k": {"100 K": 0.476, "150 K": 0.684, "200 K": 0.831, "250 K": 0.937, "300 K": 1.02, "400 K": 1.12, "500 K": 1.18, "600 K": 1.23}, "notes_on_the_results": {"cautions": ["In this cell, some interpolated modes away from Γ are imaginary, and are left out."]}}, "dielectric_response": {"method": "Perturbation theory in r²SCAN+rVV10 by our DFT code, on a shifted 2×2×2 mesh, with the ions' part from the harmonic modes at Γ. One soft mode can dominate that part in a cell.", "known_error": "These weren't themselves checked against measurements. In 356 oxide cells both constants were a median 2% above those of a method in VASP, whose static constant erred by about 25% against measured oxides. That one was 1.6 to 1.8 times too high for five of nine films with much La or Zr, and only 0.4 to 0.6 of the four highest measured constants, those of Nb₂O₅, SrTa₂O₆, LaLuO₃ and a bismuth borate.", "electronic_dielectric_constant": 2.66, "static_dielectric_constant": 6.32, "mean_born_charges_e": {"Al": 2.85, "O": -1.75, "Si": 3.24, "Ti": 3.89}}, "run_times": ["r²SCAN+rVV10 relaxation, perturbation theory with a field and Allen–Feldman sums in our DFT code (98 atoms): 409 s on 16 vCPUs (AMD EPYC)."]}